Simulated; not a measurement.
{"formula": "Ba8Au3Zn", "space_group": "R-3m", "property": "relaxed structure and formation energy", "method": {"name": "r²SCAN+rVV10", "program": "dft", "known_error": "On layered crystals in our tests, it missed measured formation enthalpies by 0.08 eV per atom and volumes by 1.9% on average. Its competing phases and elements may have used any of our builds. Put on one zero, their energies agreed within 0.13 meV per atom in nine of ten, but about one magnetic run in fifty ended in another state."}, "notes": ["A learned potential took the relaxation's first steps, and DFT finished it. No distortion of lower symmetry was looked for, except any that an order of spins or orbitals brings, so the crystal may be unstable against one.", "The values with spin–orbit coupling rest on a further run, with no atom moved and the spins started along c. All the others leave it out.", "The hull is built from a list of measured and predicted phases of these elements, in the same method. Most of those were relaxed by a learned potential and then loosely by DFT, which in a few left the potential's cell as it was.", "In our tests the cohesive energies of 22 transition metals missed by 0.4 eV per atom on average, and a compound carries its elements' errors in proportion.", "The states at the Fermi level are averaged over about 0.1 eV.", "A label such as Ba1 counts that element's sites, in the structure's order.", "The formation energy is relative to bcc Ba, fcc Au and hcp Zn.", "Our list of phases has no other structure of this formula, so none was compared.", "r²SCAN+rVV10 can give a metal moments that are too large, or that the real one lacks, and can choose the wrong order."], "caution": "Some of these results are doubtful; see the notes after them.", "values": {"formation_energy_eV_per_atom": -0.376, "energy_above_hull_meV_per_atom": 55, "cohesive_energy_eV_per_atom": 2.95, "band_gap_eV": 0.0, "states_at_fermi_level_per_eV_per_atom": 0.96, "unenhanced_sommerfeld_coefficient_mJ_per_K2_per_mol_of_atoms": 2.27, "density_g_per_cm3": 5.03, "volume_Å3_per_atom": 48.27, "magnetic_order": "ferromagnetic", "kind_of_order_is_decided_in_this_method": false, "net_moment_μB_per_formula_unit": 0.6, "formation_energy_with_spin_orbit_eV_per_atom": -0.369, "band_gap_with_spin_orbit_eV": 0.0, "states_at_fermi_level_with_spin_orbit_per_eV_per_atom": 1.2, "dimensions_of_bonding": 2, "is_polar": false, "nearest_neighbours_Å": {"Ba–Au": 3.25, "Ba–Zn": 3.33}, "neighbours": {"Ba1": "3 Au at 3.29 Å", "Ba2": "2 Au at 3.25 Å and 1 Zn at 3.33 Å", "Au": "6 Ba (4 at 3.25 and 2 at 3.29 Å) [octahedron, angles 86 to 94°]", "Zn": "6 Ba at 3.33 Å [octahedron, angles 86 to 94°]"}, "lowest_mixture_of_other_formulas": [{"formula": "Ba3Au2", "space_group": "R-3", "share_of_atoms": 0.417, "formation_energy_eV_per_atom": -0.629, "structure_is_from": "the Materials Project"}, {"formula": "Ba3Au", "space_group": "P6_322", "share_of_atoms": 0.333, "formation_energy_eV_per_atom": -0.397, "structure_is_from": "our own calculations"}, {"formula": "Ba2Zn", "space_group": "I4/mmm", "share_of_atoms": 0.25, "formation_energy_eV_per_atom": -0.144, "structure_is_from": "the Materials Project"}], "energy_above_that_mixture_meV_per_atom": 55}, "structure": {"cell": {"a": 9.527, "c": 22.106}, "sites": [["Ba", "6c", 0, 0, 0.2481], ["Ba", "18h", 0.1629, 0.8371, 0.0864], ["Au", "9d", 0.5, 0, 0.5], ["Zn", "3b", 0, 0, 0.5]], "relaxed_in": "r²SCAN+rVV10", "before_relaxation": {"source": "a calculated one from the Alexandria database", "space_group": "R-3m", "cell": {"a": 9.721, "c": 22.518}, "sites": [["Ba", "6c", 0, 0, 0.2459], ["Ba", "18h", 0.1632, 0.8368, 0.0883], ["Au", "9d", 0.5, 0, 0.5], ["Zn", "3b", 0, 0, 0.5]]}}, "notes_on_the_results": {"notes": ["The strongest bonds, judged by their lengths, form layers, and the shortest contact between those is Ba–Ba at 4.67 Å.", "The magnetic order is undecided, since no order with opposed spins was tried.", "Spin–orbit coupling's change in the states at the Fermi level is so large that it may come from a sharp peak in the density of states, and is then unreliable."]}, "run_times": {"relaxation_and_ground_state": ["The learned potential PET-MAD, first guess at the structure, which DFT may not use (12 atoms): 14 s on 4 vCPUs (AMD EPYC).", "r²SCAN+rVV10 single point, 2 runs (12 atoms): 15 s (4×4×4 k-mesh, light settings) and 50 s (3×3×3 k-mesh, spin-polarised) on 4 vCPUs (AMD EPYC).", "r²SCAN+rVV10 single point, 2 runs (12 atoms, 4×4×4 k-mesh, spin-polarised, light settings): 12 to 19 s each on 16 vCPUs (AMD EPYC).", "r²SCAN+rVV10 relaxation, 4 runs (12 atoms): from 13 s (4×4×4 k-mesh, 5 steps) to 61 s (4×4×4 k-mesh, spin-polarised, 6 steps) on 16 vCPUs (AMD EPYC), summing to 2.2 min.", "r²SCAN+rVV10 single point with band energies (12 atoms, 196 k-points, bands at 60 k-points, spin-polarised): 64 s on 16 vCPUs (AMD EPYC).", "r²SCAN+rVV10 single point with density of states, 2 runs (12 atoms, 50 k-points, 400-point k-mesh for the density of states, spin-polarised): 36 to 37 s each on 16 vCPUs (AMD EPYC).", "r²SCAN+rVV10+SOC single point with density of states (12 atoms, 50 k-points, 400-point k-mesh for the density of states): 2.1 min on 16 vCPUs (AMD EPYC).", "Together these used 2.0 vCPU-hours."]}}